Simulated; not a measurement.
{"formula": "TiNiAu2", "space_group": "Pmmn", "property": "electric field gradients and quadrupole couplings", "method": {"name": "r²SCAN", "program": "our DFT code", "known_error": "These runs use our DFT code's usual PAW data, as the ground state did."}, "notes": ["The gradients are for atoms at rest. Vzz is the tensor's principal value of largest size. A coupling is the size of eQVzz/h, for the isotope's tabulated quadrupole moment Q (Stone, IAEA, INDC(NDS)-0833, 2021).", "Spin–orbit coupling is left out, which can move the gradients at and beside Au. In our tests it moved some heavy elements' by next to nothing, and Bi's in Bi₂Se₃ by over half.", "The gradients are those of the magnetic state, whose order, uneven filling of the orbitals or slight distortion can give a site a gradient or an asymmetry that the structure's symmetry forbids. Where it makes a site's atoms differ, the largest is given. An NQR line leaves out the hyperfine field of that order, which would split it."], "caution": "Some of these results are doubtful; see the notes after them.", "structure": {"origin_choice": 2, "cell": {"a": 4.578, "b": 5.414, "c": 4.864}, "sites": [["Ti", "2a", 0.25, 0.25, 0.1439], ["Ni", "2b", 0.25, 0.75, 0.1471], ["Au", "4e", 0.25, 0.5015, 0.6678]], "relaxed_in": "r²SCAN", "starting_structure": "a calculated one from the Alexandria database"}, "values": {"sites": {"Ti": {"Vzz_1e21_V_per_m2": -1.34, "asymmetry": 0.68, "isotope": "49Ti", "quadrupole_coupling_size_MHz": 8.01, "highest_NQR_line_MHz": 1.63}, "Ni": {"Vzz_1e21_V_per_m2": 3.44, "asymmetry": 0.52, "isotope": "61Ni", "quadrupole_coupling_size_MHz": 13.5, "highest_NQR_line_MHz": 7.04}, "Au": {"Vzz_1e21_V_per_m2": -4.86, "asymmetry": 0.67, "Vzz_axis": "at 44° to its shortest bond (to Au)", "isotope": "197Au", "quadrupole_coupling_size_MHz": 64.3, "highest_NQR_line_MHz": 34.4}}}, "ground_state": {"method": "r²SCAN", "program": "our DFT code", "energy_above_hull_meV_per_atom": 72, "magnetic_order": "antiferromagnetic", "kind_of_order_is_decided_in_this_method": false}, "notes_on_the_results": {"notes": ["By Löwdin's projections in our DFT code, Au's d orbitals hold 9.60 electrons, and dxy + dx²−y² − (dxz + dyz)/2 − dz² is +0.02, with z along the axis of Vzz. These counts move charge from anions to cations, so they compare only between sites with like neighbours, and to about 0.03 electron. A positive imbalance makes Vzz more positive, but uneven p orbitals, which aren't counted, often outweigh it.", "The gradient at Au is less sure than the known error says. Those of linear gold(I) were 11 to 38% too small, and those of square-planar gold(III) up to 1.9 mm/s off, most of all where the measured one is near zero.", "The gradient at Ni is less sure than the known error says. In our repeats of gradients over 0.3 × 10²¹ V/m² that passed our other checks, our DFT code's and VASP's sizes differed by over a quarter at 17 of 48 sites of Ni, against 4% of the sites of most other elements.", "At Ti and Ni, a coarser mesh of k-points may change the gradient by up to a quarter, or by 0.04 × 10²¹ V/m² where it is small.", "The remaining notes are on the crystal's structure and ground state.", "The magnetic order is undecided, since the lowest states are too close to rank with confidence. Only some starts reach its moments, and DFT often gives such a metal moments that the real one lacks, so this one's may not be real."]}, "run_times": {"this_property": ["Our DFT code, r²SCAN single point with electric field gradients (16 atoms, 792 k-points, spin-polarised): 2.1 min on 16 vCPUs (Intel Xeon).", "Our DFT code, r²SCAN single point with electric field gradients on a coarser k-mesh as a check (16 atoms, 392 k-points, spin-polarised): 50 s on 16 vCPUs (Intel Xeon).", "Our DFT code, r²SCAN single point (16 atoms, 392 k-points, spin-polarised): 57 s on 16 vCPUs (AMD EPYC).", "Together these used 62 vCPU-minutes."]}}